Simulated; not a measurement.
{"material": "Na(110) on Al-ended Ti₂AlN(0001) (211 MAX structure)", "family": "metal films on conducting carbides and nitrides", "design": {"metal": "Na(110)", "substrate": "Ti2AlN(0001):Al"}, "interface": "Na(110) on Al-ended Ti₂AlN(0001) (211 MAX structure)", "metal_structure": "bcc", "model": "A clean film on a clean face, at 0 K. It is strained to a common cell with at least six of its atoms to a layer, and never to a smaller one or a multiple of that, even where the two lattices match, so it usually meets the face at many different sites. The work of adhesion is the work to part them, or twice the metal's surface energy if that is less. The contact angle follows from it by the Young–Dupré equation.", "method": "r²SCAN+rVV10 with PAW at 450 eV, in the DFT code. The learned potential PET-MAD searched for the face's reconstruction and the film's placing, and DFT relaxed the lowest that it found, with the ceramic's lower half held and the film's outer layers rigid. There is no dipole correction. Each material's crystal and surface energy, and an insulator's band edges, were calculated once beforehand, and aren't among this design's timed runs.", "check_against_measurements": {"summary": "The work of adhesion was compared with published wetting, mostly read at second hand (Samsonov 1980, Xiao 1996, Nicholas 1998, Frage 2002, and others). Nearly all is of liquid drops, whose works were divided by 0.78, the median ratio of the liquids' measured tensions to the calculated surface energies. Only six pairs on these crystals were scored, too few for a verdict. Changes between Ag, Cu, Co and Ni on TiN were 0.89 J/m² off, against 1.68 for predicting none. The one change of substrate was 2.7 J/m² off, against a single doubtful angle for Co on ZrN, so the least change is supported only for a change of metal. On TiN and TiC, Ag, Cu, Co and Sn came out 0.5 to 1.2 J/m² too high. Pairs that reacted in the laboratory or were disputed were left out, though some are allowed here, such as Co on TiC. The angle was not scored, and the height is unchecked. Those six are all on the rock salt structure. Two that were found later, Cu on Mo₂C and Ag on Ti₂SnC, were missed by 0.1 and 0.2 J/m². The second was calculated to wet fully, so its value is just twice silver's surface energy. The other structures are unchecked, as are films of Sb, Bi and compounds.", "properties": {"work of adhesion": {"bar": "missed, with an error in a change of 1.30 J/m² where at most 0.45 was allowed, on 4 independent changes where 8 were needed", "least_change_taken_as_resolved": "1.5 J/m²"}}}, "warnings": ["This face's ending names its highest atoms, or an ionic crystal's highest cation, which needn't make up its whole outer plane."], "work_of_adhesion_J_per_m2": 0.53, "work_to_part_J_per_m2": 0.87, "work_to_part_before_sides_relax_J_per_m2": 0.89, "work_to_part_by_PET_MAD_J_per_m2": 0.78, "given_back_as_sides_relax_J_per_m2": {"film": 0.01, "ceramic": 0.02}, "contact_angle_degrees": 0, "metal_surface_energy_J_per_m2": 0.26, "ceramic_surface_energy_mean_of_both_faces_J_per_m2": 2.55, "first_layer_above_highest_ceramic_atom_angstrom": 2.75, "first_layer_to_nearest_ceramic_atom": {"Na–Al": {"least_angstrom": 3.0, "mean_angstrom": 3.12, "film_atoms": 7, "film_atoms_near_the_least": 7, "near_means_within_angstrom": 0.35}, "Na–Ti": {"least_angstrom": 4.99, "mean_angstrom": 5.18, "film_atoms": 7, "film_atoms_near_the_least": 6, "near_means_within_angstrom": 0.35}, "Na–N": {"least_angstrom": 6.2, "mean_angstrom": 6.33, "film_atoms": 7, "film_atoms_near_the_least": 7, "near_means_within_angstrom": 0.35}}, "in_the_top_angstrom_of_a_cell_of_the_bare_face": "1 Al", "area_angstrom2": 91.7, "film_principal_strains": [0.0479, -0.0018], "angle_as_laid_between_film_shortest_in_plane_bond_and_face_shortest_repeat_degrees": 23.4, "k_mesh": [4, 2, 1], "crystals": ["Ti₂AlN is indexed in P63/mmc, with a = 2.971 Å, c = 13.601 Å, as DFT relaxed it. It started from the Materials Project's entry mp-4978, which PET-MAD relaxed first."], "structure_relaxed_by_PET_MAD": {"cell_angstrom": [[5.942, 0.0, 0.0], [-2.971, 15.437, 0.0], [0.0, 0.0, 33.955]], "elements": ["Al", "Al", "Al", "Al", "Al", "Al", "Al", "Al", "Al", "Al", "Al", "Al", "Ti", "Ti", "Ti", "Ti", "Ti", "Ti", "Ti", "Ti", "Ti", "Ti", "Ti", "Ti", "N", "N", "N", "N", "N", "N", "N", "N", "N", "N", "N", "N", "Ti", "Ti", "Ti", "Ti", "Ti", "Ti", "Ti", "Ti", "Ti", "Ti", "Ti", "Ti", "Al", "Al", "Al", "Al", "Al", "Al", "Al", "Al", "Al", "Al", "Al", "Al", "Ti", "Ti", "Ti", "Ti", "Ti", "Ti", "Ti", "Ti", "Ti", "Ti", "Ti", "Ti", "N", "N", "N", "N", "N", "N", "N", "N", "N", "N", "N", "N", "Ti", "Ti", "Ti", "Ti", "Ti", "Ti", "Ti", "Ti", "Ti", "Ti", "Ti", "Ti", "Na", "Na", "Na", "Na", "Na", "Na", "Na", "Na", "Na", "Na", "Na", "Na", "Na", "Na", "Na", "Na", "Na", "Na", "Na", "Na", "Na", "Na", "Na", "Na", "Na", "Na", "Na", "Na"], "positions_angstrom": [[-1.452, 11.149, 16.862], [4.497, 6.003, 16.864], [0.002, 8.575, 16.773], [1.459, 11.152, 16.864], [0.005, 3.367, 16.804], [1.451, 6.005, 16.865], [2.973, 8.582, 16.901], [2.975, 13.673, 16.849], [1.482, 0.856, 16.853], [2.974, 3.497, 16.857], [0.003, 13.793, 16.81], [4.466, 0.859, 16.854], [-0.001, 12.01, 14.612], [-0.001, 6.857, 14.603], [1.489, 9.435, 14.611], [2.97, 12.004, 14.614], [1.484, 4.288, 14.608], [2.97, 6.863, 14.627], [-1.49, 9.435, 14.61], [-1.489, 14.581, 14.604], [2.97, 1.719, 14.617], [4.456, 4.288, 14.608], [1.488, 14.582, 14.605], [-0.001, 1.71, 14.599], [-1.487, 12.865, 13.431], [-1.487, 7.719, 13.433], [-0.001, 10.291, 13.431], [1.485, 12.865, 13.431], [-0.001, 5.144, 13.426], [1.485, 7.719, 13.432], [2.97, 10.292, 13.43], [-0.001, -0.001, 13.422], [1.485, 2.573, 13.429], [2.97, 5.147, 13.434], [2.97, 0.001, 13.428], [4.455, 2.573, 13.429], [-1.486, 11.147, 12.267], [4.452, 6.002, 12.267], [-0.001, 8.575, 12.264], [1.484, 11.147, 12.267], [-0.001, 3.429, 12.262], [1.487, 6.002, 12.267], [2.97, 8.573, 12.269], [2.97, 13.718, 12.264], [1.487, 0.856, 12.262], [2.97, 3.428, 12.266], [-0.001, 13.719, 12.264], [4.453, 0.856, 12.262], [0.0, 12.007, 10.035], [0.0, 6.861, 10.035], [1.486, 9.434, 10.035], [2.971, 12.007, 10.035], [1.486, 4.288, 10.035], [2.971, 6.861, 10.035], [-1.485, 9.434, 10.035], [-1.485, 14.58, 10.035], [2.971, 1.715, 10.035], [4.456, 4.288, 10.035], [1.486, 14.58, 10.035], [0.0, 1.715, 10.035], [-1.487, 11.151, 7.791], [4.454, 6.005, 7.791], [-0.002, 8.578, 7.791], [1.484, 11.151, 7.791], [-0.002, 3.432, 7.791], [1.484, 6.005, 7.791], [2.969, 8.578, 7.791], [2.969, 13.724, 7.791], [1.484, 0.859, 7.791], [2.969, 3.432, 7.791], [-0.002, 13.724, 7.791], [4.454, 0.859, 7.791], [-1.488, 12.866, 6.629], [4.454, 7.721, 6.629], [-0.002, 10.294, 6.629], [1.483, 12.866, 6.629], [-0.002, 5.148, 6.629], [1.483, 7.721, 6.629], [2.969, 10.294, 6.629], [5.94, 0.002, 6.629], [1.483, 2.575, 6.629], [2.969, 5.148, 6.629], [2.969, 0.002, 6.629], [4.454, 2.575, 6.629], [-0.002, 12.009, 5.5], [-0.002, 6.863, 5.5], [1.484, 9.436, 5.5], [2.969, 12.009, 5.5], [1.484, 4.29, 5.5], [2.969, 6.863, 5.5], [-1.487, 9.436, 5.5], [-1.487, 14.582, 5.5], [2.969, 1.717, 5.5], [4.454, 4.29, 5.5], [1.484, 14.582, 5.5], [-0.002, 1.717, 5.5], [2.982, 6.526, 19.574], [5.96, 8.571, 19.721], [2.986, 10.613, 19.567], [5.959, 12.622, 19.578], [2.98, 15.215, 19.541], [5.951, 17.375, 19.542], [5.95, 4.522, 19.575], [2.992, 4.199, 22.508], [5.963, 6.395, 22.617], [2.994, 8.573, 22.592], [5.963, 10.747, 22.618], [2.993, 12.946, 22.503], [5.963, 15.149, 22.484], [2.991, 17.433, 22.485], [2.983, 6.37, 25.478], [5.954, 8.575, 25.478], [2.983, 10.78, 25.478], [5.954, 12.986, 25.478], [2.983, 15.191, 25.478], [5.954, 17.396, 25.478], [5.954, 4.164, 25.478], [2.983, 4.164, 28.455], [5.954, 6.37, 28.455], [2.983, 8.575, 28.455], [5.954, 10.78, 28.455], [2.983, 12.986, 28.455], [5.954, 15.191, 28.455], [2.983, 17.396, 28.455]]}, "structure_relaxed_by_DFT": {"cell_angstrom": [[5.942, 0.0, 0.0], [-2.971, 15.437, 0.0], [0.0, 0.0, 33.955]], "elements": ["Al", "Al", "Al", "Al", "Al", "Al", "Al", "Al", "Al", "Al", "Al", "Al", "Ti", "Ti", "Ti", "Ti", "Ti", "Ti", "Ti", "Ti", "Ti", "Ti", "Ti", "Ti", "N", "N", "N", "N", "N", "N", "N", "N", "N", "N", "N", "N", "Ti", "Ti", "Ti", "Ti", "Ti", "Ti", "Ti", "Ti", "Ti", "Ti", "Ti", "Ti", "Al", "Al", "Al", "Al", "Al", "Al", "Al", "Al", "Al", "Al", "Al", "Al", "Ti", "Ti", "Ti", "Ti", "Ti", "Ti", "Ti", "Ti", "Ti", "Ti", "Ti", "Ti", "N", "N", "N", "N", "N", "N", "N", "N", "N", "N", "N", "N", "Ti", "Ti", "Ti", "Ti", "Ti", "Ti", "Ti", "Ti", "Ti", "Ti", "Ti", "Ti", "Na", "Na", "Na", "Na", "Na", "Na", "Na", "Na", "Na", "Na", "Na", "Na", "Na", "Na", "Na", "Na", "Na", "Na", "Na", "Na", "Na", "Na", "Na", "Na", "Na", "Na", "Na", "Na"], "positions_angstrom": [[-1.45, 11.151, 16.846], [4.508, 6.004, 16.845], [-0.004, 8.559, 16.75], [1.451, 11.152, 16.848], [-0.001, 3.36, 16.776], [1.436, 6.01, 16.846], [2.968, 8.582, 16.897], [2.97, 13.659, 16.835], [1.467, 0.861, 16.832], [2.969, 3.503, 16.85], [-0.002, 13.781, 16.789], [4.475, 0.858, 16.832], [-0.001, 12.005, 14.601], [-0.001, 6.851, 14.586], [1.49, 9.432, 14.603], [2.97, 11.999, 14.603], [1.484, 4.285, 14.599], [2.97, 6.856, 14.622], [-1.493, 9.432, 14.602], [-1.492, 14.578, 14.596], [2.97, 1.714, 14.612], [4.456, 4.285, 14.598], [1.489, 14.578, 14.596], [-0.001, 1.705, 14.582], [-1.487, 12.863, 13.427], [-1.489, 7.718, 13.431], [-0.001, 10.29, 13.431], [1.486, 12.863, 13.427], [-0.001, 5.142, 13.421], [1.488, 7.718, 13.431], [2.97, 10.291, 13.426], [-0.001, -0.004, 13.416], [1.487, 2.572, 13.426], [2.97, 5.148, 13.431], [2.97, 0.001, 13.429], [4.454, 2.572, 13.425], [-1.485, 11.151, 12.26], [4.453, 6.006, 12.26], [0.0, 8.58, 12.262], [1.485, 11.151, 12.26], [0.0, 3.433, 12.257], [1.489, 6.006, 12.26], [2.971, 8.576, 12.262], [2.971, 13.722, 12.258], [1.489, 0.86, 12.257], [2.971, 3.433, 12.259], [0.0, 13.724, 12.259], [4.453, 0.86, 12.256], [0.0, 12.007, 10.035], [0.0, 6.861, 10.035], [1.486, 9.434, 10.035], [2.971, 12.007, 10.035], [1.486, 4.288, 10.035], [2.971, 6.861, 10.035], [-1.485, 9.434, 10.035], [-1.485, 14.58, 10.035], [2.971, 1.715, 10.035], [4.456, 4.288, 10.035], [1.486, 14.58, 10.035], [0.0, 1.715, 10.035], [-1.487, 11.151, 7.791], [4.454, 6.005, 7.791], [-0.002, 8.578, 7.791], [1.484, 11.151, 7.791], [-0.002, 3.432, 7.791], [1.484, 6.005, 7.791], [2.969, 8.578, 7.791], [2.969, 13.724, 7.791], [1.484, 0.859, 7.791], [2.969, 3.432, 7.791], [-0.002, 13.724, 7.791], [4.454, 0.859, 7.791], [-1.488, 12.866, 6.629], [4.454, 7.721, 6.629], [-0.002, 10.294, 6.629], [1.483, 12.866, 6.629], [-0.002, 5.148, 6.629], [1.483, 7.721, 6.629], [2.969, 10.294, 6.629], [5.94, 0.002, 6.629], [1.483, 2.575, 6.629], [2.969, 5.148, 6.629], [2.969, 0.002, 6.629], [4.454, 2.575, 6.629], [-0.002, 12.009, 5.5], [-0.002, 6.863, 5.5], [1.484, 9.436, 5.5], [2.969, 12.009, 5.5], [1.484, 4.29, 5.5], [2.969, 6.863, 5.5], [-1.487, 9.436, 5.5], [-1.487, 14.582, 5.5], [2.969, 1.717, 5.5], [4.454, 4.29, 5.5], [1.484, 14.582, 5.5], [-0.002, 1.717, 5.5], [2.984, 6.486, 19.617], [5.962, 8.581, 19.745], [2.984, 10.67, 19.634], [5.955, 12.715, 19.65], [2.978, 15.182, 19.615], [5.95, 17.374, 19.601], [5.956, 4.413, 19.644], [2.989, 4.187, 22.489], [5.961, 6.386, 22.6], [2.99, 8.57, 22.558], [5.961, 10.758, 22.607], [2.989, 12.955, 22.501], [5.958, 15.158, 22.486], [2.988, 17.421, 22.486], [2.984, 6.369, 25.525], [5.954, 8.574, 25.525], [2.984, 10.78, 25.525], [5.954, 12.985, 25.525], [2.984, 15.19, 25.525], [5.954, 17.396, 25.525], [5.954, 4.164, 25.525], [2.984, 4.164, 28.501], [5.954, 6.369, 28.501], [2.984, 8.574, 28.501], [5.954, 10.78, 28.501], [2.984, 12.985, 28.501], [5.954, 15.19, 28.501], [2.984, 17.396, 28.501]]}, "work_of_adhesion_is_capped": "The calculated work to part is larger than the metal's own work of cohesion, so the work of adhesion is the latter. The work to part is the interface's, and a margin of under about 0.1 J/m² doesn't settle which would break first.", "run_times": ["search of a film's placings with PET-MAD (124 atoms): 41 s on 16 vCPUs (AMD EPYC).", "r²SCAN+rVV10 relaxation of a slab, 5 runs (28 to 124 atoms): 38 to 226 s each on 16 vCPUs (AMD EPYC)."]}